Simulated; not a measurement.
{"material": "WGe₂ on β-Ga₂O₃(100)", "family": "contacts to zinc oxide and gallium oxide", "design": {"semiconductor": "beta-Ga2O3", "face": "(100)", "contact": "WGe2"}, "name": "WGe₂ on β-Ga₂O₃(100)", "semiconductor": "beta-Ga2O3", "semiconductor_face": "(100)", "contact": "WGe2", "contact_structure": "MoSi₂ type", "contact_space_group": "I4/mmm", "spin": "none, so any magnetic order is left out", "terminating_element": null, "segregated_element": null, "method": "Periodic cells of alternating semiconductor and contact, each with two interfaces and its own orientation of the contact, which takes the strain. The learned potential PET-MAD chose each cell's endings and arrangement. The DFT code then relaxed all but the semiconductor's middle in r²SCAN (PAW, 480 eV). A barrier joins r²SCAN's Fermi level to the bulk's HSE06 band edges through the electrostatic potential in that middle. It and the interface energy are means of the cell's two interfaces. The interface energy is against the bulk semiconductor and the strained contact, whose strain energy is the learned potential's, at the chemical potentials given, which are in the middle of any range that is left free, and against the pure element for any added atoms. That with no reservoir has each cell at the potentials that favour it least, of those that the two crystals allow. A relaxation has settled once its forces are under 0.12 eV/Å and the next step promises under 0.03 eV, or once they are under 0.35 eV/Å and two steps have gained under 0.03 eV.", "check_against_measurements": {"summary": "This method failed its comparison with measurements on such contacts. Against published electron barriers of 28 contacts on ZnO and β-Ga₂O₃, it was 0.57 eV off (root mean square), and 0.28 eV too low on average. The difference between two contacts was 0.75 eV off, which is worse than the 0.25 eV of predicting none, as it makes barriers vary with the metal far more than measured ones do. Compounds and interface energies are unchecked. That comparison came before the search was made to favour stoichiometric faces, and a rerun of most of its cases was still worse than predicting none. The calculated gaps of ZnO and β-Ga₂O₃ are only 2.50 and 4.19 eV, against a measured 3.35 (as quoted in Allen's thesis, University of Canterbury, 2008) and 4.88 (as quoted by Mock et al., Physical Review B 96, 245205, 2017), so hole barriers are probably too low. So these values are this method's, and aren't known to be a real contact's.", "properties": {}}, "notes": ["every interface is clean and at 0 K; the search lets the outer 3 to 4 Å of each crystal mix, which for a reactive metal can take up most or all of the contact, as that may be only 11 Å thick", "the search is short and can miss the lowest arrangement, and the barriers have no image lowering or band bending", "the k-mesh is shifted to leave out the zone's centre, so states at a band's very edge aren't sampled; a negative barrier means that the Fermi level lies in the band, and its size is rough", "in choosing the cells, any more or less O than a stoichiometric face has was priced at whichever end of the semiconductor's range of chemical potentials favours it least"], "caution": "Some of these results are doubtful; see the notes after them.", "electron_barrier_eV": 1.65, "hole_barrier_eV": 2.53, "hse06_band_gap_eV": 4.19, "interface_energy_J_per_m2": 1.91, "interface_energy_with_no_reservoir_J_per_m2": 1.91, "values_are": "means over the cells", "cells_without_a_result": 0, "barrier_standard_error_eV": 0.19, "barrier_standard_error_is": "from the 0.27 eV by which such a contact's cells usually scatter", "chemical_potentials_against_the_elements_eV": {"Ga": -2.64, "O": -1.72, "W": 0.13, "Ge": 0.13}, "cells": [{"contact_face": "(101)", "contact_strains_percent": [-1.5, -2.3], "area_angstrom2": 70.6, "formula": "Ga64Ge50O96W20", "electron_barrier_eV": 1.64, "hole_barrier_eV": 2.54, "interface_energy_J_per_m2": 1.92, "k_mesh": [4, 4, 1], "largest_force_eV_per_angstrom": 0.057, "relaxation_settled": true, "thickest_mixed_layer_angstrom": 0.0, "contact_atoms": 70, "contact_atoms_over_3.6_angstrom_from_the_semiconductors": 60, "structure_from_the_learned_potential": {"lattice_angstrom": [[-3.038, 5.808, 0.0], [-9.115, -5.808, 0.0], [-3.546, -3.853, 40.961]], "species": ["Ge", "Ge", "Ge", "Ge", "Ge", "W", "W", "W", "W", "W", "Ge", "Ge", "Ge", "Ge", "Ge", "Ge", "Ge", "Ge", "Ge", "Ge", "O", "O", "O", "O", "O", "O", "O", "O", "Ga", "Ga", "Ga", "Ga", "Ga", "Ga", "Ga", "Ga", "O", "O", "O", "O", "O", "O", "O", "O", "Ga", "Ga", "Ga", "Ga", "Ga", "Ga", "Ga", "Ga", "O", "O", "O", "O", "O", "O", "O", "O", "O", "O", "O", "O", "O", "O", "O", "O", "Ga", "Ga", "Ga", "Ga", "Ga", "Ga", "Ga", "Ga", "O", "O", "O", "O", "O", "O", "O", "O", "Ga", "Ga", "Ga", "Ga", "Ga", "Ga", "Ga", "Ga", "O", "O", "O", "O", "O", "O", "O", "O", "O", "O", "O", "O", "O", "O", "O", "O", "Ga", "Ga", "Ga", "Ga", "Ga", "Ga", "Ga", "Ga", "O", "O", "O", "O", "O", "O", "O", "O", "Ga", "Ga", "Ga", "Ga", "Ga", "Ga", "Ga", "Ga", "O", "O", "O", "O", "O", "O", "O", "O", "O", "O", "O", "O", "O", "O", "O", "O", "Ga", "Ga", "Ga", "Ga", "Ga", "Ga", "Ga", "Ga", "O", "O", "O", "O", "O", "O", "O", "O", "Ga", "Ga", "Ga", "Ga", "Ga", "Ga", "Ga", "Ga", "O", "O", "O", "O", "O", "O", "O", "O", "Ge", "Ge", "Ge", "Ge", "Ge", "Ge", "Ge", "Ge", "Ge", "Ge", "W", "W", "W", "W", "W", "Ge", "Ge", "Ge", "Ge", "Ge", "Ge", "Ge", "Ge", "Ge", "Ge", "W", "W", "W", "W", "W", "Ge", "Ge", "Ge", "Ge", "Ge", "Ge", "Ge", "Ge", "Ge", "Ge", "W", "W", "W", "W", "W", "Ge", "Ge", "Ge", "Ge", "Ge"], "cartesian_positions_angstrom": [[-3.543, -1.125, -16.828], [-3.546, 3.535, -16.835], [-9.626, -3.448, -16.822], [-9.614, 1.196, -16.827], [-6.592, 0.042, -16.813], [-4.412, 1.201, -15.897], [-1.38, 0.029, -15.898], [-7.453, -2.302, -15.88], [-7.46, 2.358, -15.876], [-10.493, -1.133, -15.869], [-5.238, -1.031, -14.72], [-8.316, -4.619, -14.753], [-2.283, 2.381, -14.716], [-5.274, 3.497, -14.727], [-8.311, 0.027, -14.687], [-9.09, -2.133, -13.636], [-6.02, -3.089, -13.648], [-3.048, 4.951, -13.572], [-6.111, 1.395, -13.572], [-2.912, 0.246, -13.546], [-1.535, 1.676, -11.022], [-7.622, -4.144, -11.005], [-4.529, -1.596, -10.991], [-4.539, 1.676, -10.991], [-7.587, -1.581, -10.966], [-7.569, 1.663, -10.967], [-4.565, 4.2, -10.967], [-10.664, -1.595, -10.941], [-6.076, -2.874, -10.81], [-9.117, -2.856, -10.768], [-3.04, 2.938, -10.688], [-6.074, 2.938, -10.697], [-4.546, 0.033, -10.076], [-1.522, 0.05, -10.082], [-10.646, 0.056, -10.058], [-7.587, 0.038, -10.043], [-3.032, 0.058, -9.022], [-9.121, 0.06, -9.022], [-6.056, 0.063, -9.019], [-9.131, -5.75, -9.02], [-6.074, -2.894, -8.881], [-9.121, -2.901, -8.859], [-3.041, 2.904, -8.808], [-6.071, 2.916, -8.814], [-7.591, -2.866, -7.84], [-4.575, -2.867, -7.816], [-10.621, -2.864, -7.799], [-4.558, 2.946, -7.775], [-9.115, -0.046, -7.057], [-6.076, -0.051, -7.055], [-3.04, -0.05, -7.055], [-3.038, 5.766, -7.054], [-7.595, -1.252, -6.986], [-10.632, -1.245, -6.965], [-4.559, -1.254, -6.965], [-4.557, 4.565, -6.948], [-7.595, -4.456, -6.884], [-7.6, 1.343, -6.879], [-1.516, 1.344, -6.87], [-4.556, 1.338, -6.865], [-9.11, -5.649, -5.05], [-9.113, 0.157, -5.054], [-6.082, 0.156, -5.053], [-3.038, 0.158, -5.05], [-9.115, -3.038, -4.931], [-6.076, -3.038, -4.931], [-6.076, 2.77, -4.931], [-3.038, 2.77, -4.931], [-7.596, -4.247, -4.864], [-7.596, 1.561, -4.864], [-4.557, 1.561, -4.864], [-1.519, 1.561, -4.864], [-3.038, 4.38, -4.054], [-9.115, -1.428, -4.054], [-6.076, -1.428, -4.054], [-3.038, -1.428, -4.054], [-10.634, -1.385, -3.02], [-7.596, -1.385, -3.02], [-4.557, -1.385, -3.02], [-4.557, 4.423, -3.02], [-7.596, -4.382, -2.931], [-7.596, 1.426, -2.931], [-4.557, 1.426, -2.931], [-1.519, 1.426, -2.931], [-9.115, 1.469, -1.897], [-6.076, 1.469, -1.897], [-3.038, 1.469, -1.897], [-9.115, -4.339, -1.897], [-10.634, -1.52, -1.087], [-7.596, -1.52, -1.087], [-4.557, -1.52, -1.087], [-4.557, 4.288, -1.087], [-9.115, -2.729, -1.02], [-6.076, -2.729, -1.02], [-6.076, 3.079, -1.02], [-3.038, 3.079, -1.02], [-9.115, -0.118, -0.913], [-6.076, -0.118, -0.913], [-3.038, -0.118, -0.913], [-3.038, 5.69, -0.913], [-10.634, -1.303, 0.913], [-7.596, -1.303, 0.913], [-4.557, -1.303, 0.913], [-4.557, 4.504, 0.913], [-7.596, -4.5, 1.02], [-7.596, 1.308, 1.02], [-4.557, 1.308, 1.02], [-1.519, 1.308, 1.02], [-9.115, 0.099, 1.087], [-6.076, 0.099, 1.087], [-3.038, 0.099, 1.087], [-9.115, -5.709, 1.087], [-10.634, -2.89, 1.897], [-7.596, -2.89, 1.897], [-4.557, -2.89, 1.897], [-4.557, 2.918, 1.897], [-9.115, -2.847, 2.931], [-6.076, -2.847, 2.931], [-6.076, 2.961, 2.931], [-3.038, 2.961, 2.931], [-9.115, -0.036, 3.02], [-6.076, -0.036, 3.02], [-3.038, -0.036, 3.02], [-3.038, 5.772, 3.02], [-7.596, 0.006, 4.054], [-4.557, 0.006, 4.054], [-1.519, 0.006, 4.054], [-10.634, 0.006, 4.054], [-9.115, -2.982, 4.864], [-6.076, -2.982, 4.864], [-6.076, 2.826, 4.864], [-3.038, 2.826, 4.864], [-7.596, -4.192, 4.931], [-7.596, 1.616, 4.931], [-4.557, 1.616, 4.931], [-1.519, 1.616, 4.931], [-7.595, -1.579, 5.05], [-4.552, -1.577, 5.054], [-4.558, 4.23, 5.054], [-10.639, -1.58, 5.051], [-6.077, -2.759, 6.866], [-9.118, -2.766, 6.871], [-6.071, 3.043, 6.88], [-3.038, 3.035, 6.884], [-9.116, -0.178, 6.949], [-6.075, -0.168, 6.966], [-3.04, 5.631, 6.967], [-3.04, -0.169, 6.988], [-10.635, -1.378, 7.054], [-4.56, -1.37, 7.055], [-7.596, -1.371, 7.055], [-4.559, 4.433, 7.057], [-9.112, 1.442, 7.776], [-9.126, -4.365, 7.801], [-6.057, 1.446, 7.817], [-3.041, 1.446, 7.84], [-7.591, -4.327, 8.809], [-7.599, 1.469, 8.815], [-1.512, 1.478, 8.86], [-4.558, 1.472, 8.881], [-10.617, -1.48, 9.02], [-4.577, -1.485, 9.019], [-4.55, 4.325, 9.022], [-7.602, -1.48, 9.022], [-3.045, -1.46, 10.043], [-3.025, 4.331, 10.06], [-9.111, -1.469, 10.083], [-6.088, -1.453, 10.076], [-7.595, -4.356, 10.69], [-7.598, 1.451, 10.699], [-1.518, 1.435, 10.77], [-4.558, 1.453, 10.81], [-9.084, -5.634, 10.942], [-9.106, 0.189, 10.967], [-6.103, 2.722, 10.966], [-3.045, 0.159, 10.966], [-6.094, -3.097, 10.988], [-6.103, 0.176, 10.993], [-3.01, 2.724, 11.005], [-9.1, -3.096, 11.021], [-7.695, -1.657, 13.529], [-4.496, -2.805, 13.578], [-10.596, -0.573, 13.572], [-1.504, 0.722, 13.626], [-4.59, 1.688, 13.643], [-2.319, -1.443, 14.665], [-8.392, 0.889, 14.702], [-8.346, -3.793, 14.697], [-2.322, 3.191, 14.727], [-5.395, -0.38, 14.704], [-3.176, 5.519, 15.856], [-6.209, 2.029, 15.869], [-3.178, 0.879, 15.87], [-6.219, -2.621, 15.886], [-9.249, -1.451, 15.889], [-4.037, -1.465, 16.801], [-4.052, 3.188, 16.814], [-10.118, -3.783, 16.805], [-10.12, 0.85, 16.819], [-7.087, -0.298, 16.815], [-10.987, -1.448, 17.877], [-7.946, 2.041, 17.876], [-7.948, -2.609, 17.876], [-4.908, 0.875, 17.867], [-1.869, -0.28, 17.869], [-5.787, -1.473, 18.929], [-2.751, 2.011, 18.927], [-5.786, 3.172, 18.926], [-8.827, -4.961, 18.925], [-8.826, -0.312, 18.934], [-6.662, -3.822, 19.968], [-3.622, -0.338, 19.966], [-6.66, 0.824, 19.967], [-3.624, 4.31, 19.969], [-9.701, -2.661, 19.968], [-10.554, -0.292, 20.981], [-4.474, -2.615, 20.979], [-7.513, -1.454, 20.981], [-4.474, 2.03, 20.979], [-1.437, 0.87, 20.982], [-5.352, -0.314, 22.025], [-2.317, 3.17, 22.025], [-2.313, -1.478, 22.022], [-8.393, -3.802, 22.021], [-8.392, 0.846, 22.017], [-6.227, -2.668, 23.072], [-3.19, 0.812, 23.078], [-6.226, 1.98, 23.069], [-3.191, 5.464, 23.082], [-9.269, -1.509, 23.072]]}, "structure_relaxed_in_r2scan": {"lattice_angstrom": [[-3.038, 5.808, 0.0], [-9.115, -5.808, 0.0], [-3.505, -3.838, 41.272]], "species": ["Ge", "Ge", "Ge", "Ge", "Ge", "W", "W", "W", "W", "W", "Ge", "Ge", "Ge", "Ge", "Ge", "Ge", "Ge", "Ge", "Ge", "Ge", "O", "O", "O", "O", "O", "O", "O", "O", "Ga", "Ga", "Ga", "Ga", "Ga", "Ga", "Ga", "Ga", "O", "O", "O", "O", "O", "O", "O", "O", "Ga", "Ga", "Ga", "Ga", "Ga", "Ga", "Ga", "Ga", "O", "O", "O", "O", "O", "O", "O", "O", "O", "O", "O", "O", "O", "O", "O", "O", "Ga", "Ga", "Ga", "Ga", "Ga", "Ga", "Ga", "Ga", "O", "O", "O", "O", "O", "O", "O", "O", "Ga", "Ga", "Ga", "Ga", "Ga", "Ga", "Ga", "Ga", "O", "O", "O", "O", "O", "O", "O", "O", "O", "O", "O", "O", "O", "O", "O", "O", "Ga", "Ga", "Ga", "Ga", "Ga", "Ga", "Ga", "Ga", "O", "O", "O", "O", "O", "O", "O", "O", "Ga", "Ga", "Ga", "Ga", "Ga", "Ga", "Ga", "Ga", "O", "O", "O", "O", "O", "O", "O", "O", "O", "O", "O", "O", "O", "O", "O", "O", "Ga", "Ga", "Ga", "Ga", "Ga", "Ga", "Ga", "Ga", "O", "O", "O", "O", "O", "O", "O", "O", "Ga", "Ga", "Ga", "Ga", "Ga", "Ga", "Ga", "Ga", "O", "O", "O", "O", "O", "O", "O", "O", "Ge", "Ge", "Ge", "Ge", "Ge", "Ge", "Ge", "Ge", "Ge", "Ge", "W", "W", "W", "W", "W", "Ge", "Ge", "Ge", "Ge", "Ge", "Ge", "Ge", "Ge", "Ge", "Ge", "W", "W", "W", "W", "W", "Ge", "Ge", "Ge", "Ge", "Ge", "Ge", "Ge", "Ge", "Ge", "Ge", "W", "W", "W", "W", "W", "Ge", "Ge", "Ge", "Ge", "Ge"], "cartesian_positions_angstrom": [[-3.58, -1.133, -17.003], [-3.568, 3.523, -17.017], [-9.649, -3.456, -16.994], [-9.651, 1.19, -17.001], [-6.614, 0.033, -16.976], [-4.437, 1.174, -16.099], [-1.421, -0.003, -16.131], [-7.489, -2.332, -16.091], [-7.502, 2.331, -16.09], [-10.528, -1.163, -16.07], [-5.215, -1.022, -14.85], [-8.369, -4.662, -14.932], [-2.288, 2.364, -14.899], [-5.296, 3.465, -14.937], [-8.371, -0.001, -14.893], [-8.995, -2.134, -13.762], [-6.089, -3.034, -13.799], [-3.171, 5.008, -13.722], [-6.176, 1.473, -13.747], [-2.9, 0.27, -13.723], [-1.522, 1.686, -10.948], [-7.603, -4.129, -10.956], [-4.531, -1.603, -10.934], [-4.539, 1.685, -10.935], [-7.585, -1.595, -10.919], [-7.575, 1.677, -10.935], [-4.554, 4.199, -10.914], [-10.648, -1.602, -10.914], [-6.068, -2.867, -10.758], [-9.112, -2.862, -10.727], [-3.033, 2.939, -10.669], [-6.066, 2.942, -10.683], [-4.546, 0.037, -10.055], [-1.515, 0.049, -10.052], [-10.635, 0.052, -10.054], [-7.587, 0.042, -10.042], [-3.031, 0.058, -8.993], [-9.115, 0.058, -8.999], [-6.062, 0.06, -8.996], [-9.114, -5.75, -8.994], [-6.07, -2.891, -8.837], [-9.115, -2.892, -8.82], [-3.035, 2.916, -8.783], [-6.068, 2.918, -8.792], [-7.587, -2.861, -7.814], [-4.564, -2.86, -7.798], [-10.62, -2.857, -7.781], [-4.554, 2.95, -7.767], [-9.111, -0.045, -7.05], [-6.074, -0.049, -7.048], [-3.036, -0.048, -7.045], [-3.033, 5.765, -7.046], [-7.592, -1.248, -6.953], [-10.628, -1.242, -6.935], [-4.556, -1.249, -6.94], [-4.553, 4.567, -6.927], [-7.592, -4.46, -6.863], [-7.597, 1.343, -6.861], [-1.513, 1.343, -6.854], [-4.555, 1.338, -6.851], [-9.11, -5.643, -5.032], [-9.112, 0.164, -5.035], [-6.078, 0.163, -5.034], [-3.038, 0.164, -5.031], [-9.115, -3.038, -4.931], [-6.076, -3.038, -4.931], [-6.076, 2.77, -4.931], [-3.038, 2.77, -4.931], [-7.596, -4.247, -4.864], [-7.596, 1.561, -4.864], [-4.557, 1.561, -4.864], [-1.519, 1.561, -4.864], [-3.038, 4.38, -4.054], [-9.115, -1.428, -4.054], [-6.076, -1.428, -4.054], [-3.038, -1.428, -4.054], [-10.634, -1.385, -3.02], [-7.596, -1.385, -3.02], [-4.557, -1.385, -3.02], [-4.557, 4.423, -3.02], [-7.596, -4.382, -2.931], [-7.596, 1.426, -2.931], [-4.557, 1.426, -2.931], [-1.519, 1.426, -2.931], [-9.115, 1.469, -1.897], [-6.076, 1.469, -1.897], [-3.038, 1.469, -1.897], [-9.115, -4.339, -1.897], [-10.634, -1.52, -1.087], [-7.596, -1.52, -1.087], [-4.557, -1.52, -1.087], [-4.557, 4.288, -1.087], [-9.115, -2.729, -1.02], [-6.076, -2.729, -1.02], [-6.076, 3.079, -1.02], [-3.038, 3.079, -1.02], [-9.115, -0.118, -0.913], [-6.076, -0.118, -0.913], [-3.038, -0.118, -0.913], [-3.038, 5.69, -0.913], [-10.634, -1.303, 0.913], [-7.596, -1.303, 0.913], [-4.557, -1.303, 0.913], [-4.557, 4.504, 0.913], [-7.596, -4.5, 1.02], [-7.596, 1.308, 1.02], [-4.557, 1.308, 1.02], [-1.519, 1.308, 1.02], [-9.115, 0.099, 1.087], [-6.076, 0.099, 1.087], [-3.038, 0.099, 1.087], [-9.115, -5.709, 1.087], [-10.634, -2.89, 1.897], [-7.596, -2.89, 1.897], [-4.557, -2.89, 1.897], [-4.557, 2.918, 1.897], [-9.115, -2.847, 2.931], [-6.076, -2.847, 2.931], [-6.076, 2.961, 2.931], [-3.038, 2.961, 2.931], [-9.115, -0.036, 3.02], [-6.076, -0.036, 3.02], [-3.038, -0.036, 3.02], [-3.038, 5.772, 3.02], [-7.596, 0.006, 4.054], [-4.557, 0.006, 4.054], [-1.519, 0.006, 4.054], [-10.634, 0.006, 4.054], [-9.115, -2.982, 4.864], [-6.076, -2.982, 4.864], [-6.076, 2.826, 4.864], [-3.038, 2.826, 4.864], [-7.596, -4.192, 4.931], [-7.596, 1.616, 4.931], [-4.557, 1.616, 4.931], [-1.519, 1.616, 4.931], [-7.596, -1.586, 5.028], [-4.555, -1.584, 5.031], [-4.561, 4.222, 5.032], [-10.64, -1.587, 5.029], [-6.08, -2.757, 6.847], [-9.122, -2.762, 6.85], [-6.076, 3.046, 6.857], [-3.042, 3.039, 6.86], [-9.12, -0.178, 6.917], [-6.078, -0.17, 6.932], [-3.045, 5.63, 6.928], [-3.043, -0.17, 6.948], [-10.64, -1.377, 7.04], [-4.561, -1.369, 7.042], [-7.598, -1.37, 7.039], [-4.562, 4.433, 7.044], [-9.118, 1.438, 7.757], [-9.132, -4.371, 7.774], [-6.069, 1.441, 7.793], [-3.049, 1.441, 7.812], [-7.6, -4.336, 8.771], [-7.606, 1.469, 8.782], [-1.52, 1.472, 8.815], [-4.566, 1.471, 8.834], [-10.634, -1.476, 8.985], [-4.574, -1.479, 8.986], [-4.558, 4.33, 8.991], [-7.605, -1.476, 8.984], [-3.049, -1.461, 10.029], [-3.037, 4.336, 10.043], [-9.12, -1.468, 10.042], [-6.09, -1.455, 10.044], [-7.603, -4.357, 10.656], [-7.608, 1.447, 10.672], [-1.522, 1.442, 10.724], [-4.567, 1.448, 10.758], [-9.098, -5.626, 10.901], [-9.12, 0.19, 10.902], [-6.101, 2.713, 10.92], [-3.051, 0.173, 10.906], [-6.099, -3.104, 10.922], [-6.108, 0.184, 10.923], [-3.029, 2.712, 10.946], [-9.112, -3.103, 10.938], [-7.743, -1.682, 13.635], [-4.459, -2.891, 13.663], [-10.518, -0.622, 13.635], [-1.624, 0.708, 13.686], [-4.551, 1.616, 13.722], [-2.272, -1.425, 14.798], [-8.382, 0.92, 14.842], [-8.348, -3.782, 14.809], [-2.274, 3.235, 14.836], [-5.428, -0.401, 14.761], [-3.152, 5.547, 15.978], [-6.178, 2.052, 15.999], [-3.153, 0.906, 15.994], [-6.206, -2.6, 16.007], [-9.221, -1.421, 16.036], [-4.027, -1.458, 16.883], [-4.028, 3.193, 16.906], [-10.108, -3.777, 16.9], [-10.112, 0.86, 16.923], [-7.063, -0.292, 16.91], [-10.978, -1.441, 17.985], [-7.929, 2.041, 17.978], [-7.937, -2.604, 17.99], [-4.89, 0.876, 17.974], [-1.856, -0.278, 17.971], [-5.765, -1.47, 19.04], [-2.733, 2.018, 19.045], [-5.767, 3.178, 19.04], [-8.811, -4.954, 19.05], [-8.809, -0.305, 19.057], [-6.646, -3.818, 20.074], [-3.603, -0.337, 20.068], [-6.642, 0.827, 20.069], [-3.609, 4.313, 20.074], [-9.688, -2.658, 20.074], [-10.544, -0.283, 21.105], [-4.46, -2.607, 21.099], [-7.503, -1.446, 21.099], [-4.463, 2.038, 21.098], [-1.431, 0.88, 21.106], [-5.337, -0.31, 22.125], [-2.304, 3.174, 22.134], [-2.3, -1.475, 22.128], [-8.383, -3.794, 22.135], [-8.377, 0.849, 22.118], [-6.212, -2.66, 23.184], [-3.177, 0.822, 23.203], [-6.208, 1.985, 23.19], [-3.181, 5.476, 23.2], [-9.258, -1.498, 23.197]]}}, {"contact_face": "(101)", "contact_strains_percent": [-1.5, -2.3], "area_angstrom2": 70.6, "formula": "Ga64Ge50O96W20", "electron_barrier_eV": 1.66, "hole_barrier_eV": 2.53, "interface_energy_J_per_m2": 1.9, "k_mesh": [4, 4, 1], "largest_force_eV_per_angstrom": 0.062, "relaxation_settled": true, "thickest_mixed_layer_angstrom": 0.0, "contact_atoms": 70, "contact_atoms_over_3.6_angstrom_from_the_semiconductors": 60, "structure_from_the_learned_potential": {"lattice_angstrom": [[-3.038, 5.808, 0.0], [-9.115, -5.808, 0.0], [3.522, 3.183, 40.966]], "species": ["Ge", "Ge", "Ge", "Ge", "Ge", "W", "W", "W", "W", "W", "Ge", "Ge", "Ge", "Ge", "Ge", "Ge", "Ge", "Ge", "Ge", "Ge", "O", "O", "O", "O", "O", "O", "O", "O", "Ga", "Ga", "Ga", "Ga", "Ga", "Ga", "Ga", "Ga", "O", "O", "O", "O", "O", "O", "O", "O", "Ga", "Ga", "Ga", "Ga", "Ga", "Ga", "Ga", "Ga", "O", "O", "O", "O", "O", "O", "O", "O", "O", "O", "O", "O", "O", "O", "O", "O", "Ga", "Ga", "Ga", "Ga", "Ga", "Ga", "Ga", "Ga", "O", "O", "O", "O", "O", "O", "O", "O", "Ga", "Ga", "Ga", "Ga", "Ga", "Ga", "Ga", "Ga", "O", "O", "O", "O", "O", "O", "O", "O", "O", "O", "O", "O", "O", "O", "O", "O", "Ga", "Ga", "Ga", "Ga", "Ga", "Ga", "Ga", "Ga", "O", "O", "O", "O", "O", "O", "O", "O", "Ga", "Ga", "Ga", "Ga", "Ga", "Ga", "Ga", "Ga", "O", "O", "O", "O", "O", "O", "O", "O", "O", "O", "O", "O", "O", "O", "O", "O", "Ga", "Ga", "Ga", "Ga", "Ga", "Ga", "Ga", "Ga", "O", "O", "O", "O", "O", "O", "O", "O", "Ga", "Ga", "Ga", "Ga", "Ga", "Ga", "Ga", "Ga", "O", "O", "O", "O", "O", "O", "O", "O", "Ge", "Ge", "Ge", "Ge", "Ge", "Ge", "Ge", "Ge", "Ge", "Ge", "W", "W", "W", "W", "W", "Ge", "Ge", "Ge", "Ge", "Ge", "Ge", "Ge", "Ge", "Ge", "Ge", "W", "W", "W", "W", "W", "Ge", "Ge", "Ge", "Ge", "Ge", "Ge", "Ge", "Ge", "Ge", "Ge", "W", "W", "W", "W", "W", "Ge", "Ge", "Ge", "Ge", "Ge"], "cartesian_positions_angstrom": [[-8.604, 2.193, -16.847], [-5.563, 1.044, -16.837], [-2.536, 4.533, -16.837], [-8.597, -2.444, -16.832], [-2.521, -0.122, -16.829], [-7.732, -0.11, -15.913], [-4.7, -1.281, -15.902], [-4.694, 3.373, -15.891], [-1.662, 2.221, -15.891], [-7.733, -4.756, -15.88], [-9.919, -1.279, -14.76], [-6.887, 2.222, -14.744], [-3.869, 0.967, -14.718], [-6.837, -2.448, -14.719], [-0.817, -0.086, -14.695], [-3.086, 3.051, -13.662], [-9.092, -3.752, -13.639], [-2.987, -1.496, -13.6], [-9.094, 0.756, -13.583], [-6.168, -0.312, -13.563], [-4.588, 1.673, -11.013], [-10.607, -1.594, -10.984], [-7.592, 1.687, -11.001], [-7.586, -1.601, -10.993], [-1.521, 1.658, -10.983], [-7.565, -4.135, -10.969], [-4.579, -1.594, -10.958], [-4.572, 4.22, -10.943], [-3.04, 2.942, -10.806], [-9.113, -2.879, -10.75], [-6.082, 2.949, -10.712], [-6.076, -2.863, -10.686], [-7.592, 0.044, -10.086], [-4.568, 0.059, -10.07], [-10.619, 0.03, -10.064], [-1.521, 0.046, -10.042], [-9.098, 0.059, -9.022], [-6.085, 0.057, -9.022], [-9.102, -5.745, -9.022], [-3.054, 0.059, -9.019], [-3.039, 2.91, -8.878], [-9.109, -2.89, -8.848], [-6.082, 2.907, -8.824], [-6.074, -2.891, -8.807], [-10.641, -2.865, -7.832], [-4.543, 2.944, -7.82], [-7.606, -2.864, -7.793], [-4.552, -2.862, -7.78], [-9.115, -0.051, -7.056], [-6.077, -0.045, -7.055], [-3.037, 5.761, -7.057], [-3.038, -0.043, -7.055], [-4.554, 4.561, -6.978], [-10.634, -1.252, -6.977], [-7.596, -1.248, -6.954], [-4.556, -1.242, -6.951], [-1.522, 1.349, -6.883], [-4.554, 1.349, -6.877], [-7.597, -4.468, -6.872], [-7.593, 1.34, -6.866], [-9.116, -5.652, -5.054], [-9.118, 0.157, -5.051], [-6.074, 0.159, -5.049], [-3.034, 0.158, -5.052], [-9.115, -3.038, -4.931], [-6.076, -3.038, -4.931], [-6.076, 2.77, -4.931], [-3.038, 2.77, -4.931], [-7.596, -4.247, -4.864], [-7.596, 1.561, -4.864], [-4.557, 1.561, -4.864], [-1.519, 1.561, -4.864], [-3.038, 4.38, -4.054], [-9.115, -1.428, -4.054], [-6.076, -1.428, -4.054], [-3.038, -1.428, -4.054], [-10.634, -1.385, -3.02], [-7.596, -1.385, -3.02], [-4.557, -1.385, -3.02], [-4.557, 4.423, -3.02], [-7.596, -4.382, -2.931], [-7.596, 1.426, -2.931], [-4.557, 1.426, -2.931], [-1.519, 1.426, -2.931], [-9.115, 1.469, -1.897], [-6.076, 1.469, -1.897], [-3.038, 1.469, -1.897], [-9.115, -4.339, -1.897], [-10.634, -1.52, -1.087], [-7.596, -1.52, -1.087], [-4.557, -1.52, -1.087], [-4.557, 4.288, -1.087], [-9.115, -2.729, -1.02], [-6.076, -2.729, -1.02], [-6.076, 3.079, -1.02], [-3.038, 3.079, -1.02], [-9.115, -0.118, -0.913], [-6.076, -0.118, -0.913], [-3.038, -0.118, -0.913], [-3.038, 5.69, -0.913], [-10.634, -1.303, 0.913], [-7.596, -1.303, 0.913], [-4.557, -1.303, 0.913], [-4.557, 4.504, 0.913], [-7.596, -4.5, 1.02], [-7.596, 1.308, 1.02], [-4.557, 1.308, 1.02], [-1.519, 1.308, 1.02], [-9.115, 0.099, 1.087], [-6.076, 0.099, 1.087], [-3.038, 0.099, 1.087], [-9.115, -5.709, 1.087], [-10.634, -2.89, 1.897], [-7.596, -2.89, 1.897], [-4.557, -2.89, 1.897], [-4.557, 2.918, 1.897], [-9.115, -2.847, 2.931], [-6.076, -2.847, 2.931], [-6.076, 2.961, 2.931], [-3.038, 2.961, 2.931], [-9.115, -0.036, 3.02], [-6.076, -0.036, 3.02], [-3.038, -0.036, 3.02], [-3.038, 5.772, 3.02], [-7.596, 0.006, 4.054], [-4.557, 0.006, 4.054], [-1.519, 0.006, 4.054], [-10.634, 0.006, 4.054], [-9.115, -2.982, 4.864], [-6.076, -2.982, 4.864], [-6.076, 2.826, 4.864], [-3.038, 2.826, 4.864], [-7.596, -4.192, 4.931], [-7.596, 1.616, 4.931], [-4.557, 1.616, 4.931], [-1.519, 1.616, 4.931], [-7.596, -1.58, 5.05], [-4.552, -1.577, 5.053], [-4.557, 4.23, 5.055], [-10.639, -1.58, 5.052], [-6.077, -2.761, 6.866], [-9.118, -2.769, 6.875], [-6.073, 3.044, 6.876], [-3.036, 3.034, 6.886], [-9.116, -0.18, 6.947], [-6.075, -0.172, 6.959], [-3.042, 5.632, 6.976], [-3.038, -0.169, 6.985], [-4.559, -1.369, 7.054], [-10.636, -1.378, 7.055], [-7.596, -1.374, 7.054], [-4.559, 4.433, 7.058], [-9.113, 1.44, 7.775], [-6.061, 1.444, 7.803], [-9.13, -4.365, 7.814], [-3.032, 1.444, 7.842], [-7.597, 1.463, 8.81], [-7.589, -4.332, 8.812], [-4.561, 1.469, 8.864], [-1.514, 1.475, 8.879], [-4.576, -1.487, 9.019], [-10.614, -1.481, 9.019], [-4.561, 4.321, 9.023], [-7.597, -1.479, 9.022], [-3.029, 4.335, 10.048], [-3.05, -1.456, 10.055], [-6.084, -1.46, 10.077], [-9.107, -1.477, 10.082], [-7.595, 1.442, 10.691], [-7.592, -4.364, 10.694], [-4.559, 1.454, 10.778], [-1.518, 1.436, 10.806], [-9.083, -5.641, 10.942], [-6.107, 2.716, 10.968], [-9.098, 0.177, 10.974], [-6.087, -3.108, 10.982], [-3.063, 0.162, 10.975], [-6.095, 0.173, 10.999], [-3.026, 2.729, 10.998], [-9.088, -3.098, 11.017], [-7.502, -1.381, 13.52], [-10.671, -0.256, 13.56], [-4.598, -2.513, 13.571], [-1.49, 1.076, 13.633], [-4.551, 2.039, 13.624], [-3.769, 4.192, 14.652], [-6.806, -3.959, 14.692], [-6.846, 0.725, 14.7], [-3.763, -0.469, 14.715], [-9.796, -2.688, 14.703], [-5.95, 3.015, 15.858], [-8.993, -5.109, 15.859], [-2.912, 1.847, 15.864], [-8.983, -0.458, 15.885], [-5.954, -1.63, 15.884], [-11.167, -1.616, 16.789], [-2.035, -0.46, 16.803], [-5.082, 0.702, 16.8], [-8.121, 1.878, 16.813], [-8.115, -2.782, 16.808], [-4.22, 3.01, 17.862], [-4.218, -1.63, 17.871], [-10.298, 0.689, 17.868], [-7.256, -0.469, 17.871], [-1.182, 1.854, 17.859], [-6.385, -2.765, 18.928], [-9.423, -1.605, 18.922], [-3.344, 0.718, 18.922], [-3.347, 5.366, 18.916], [-6.383, 1.883, 18.92], [-5.508, -0.417, 19.963], [-8.546, 0.744, 19.962], [-2.468, 3.068, 19.957], [-8.547, -3.902, 19.96], [-5.507, 4.228, 19.96], [-4.655, 1.861, 20.973], [-4.656, -2.784, 20.975], [-10.731, -0.462, 20.974], [-7.695, -1.623, 20.977], [-1.616, 0.7, 20.972], [-6.82, -3.922, 22.016], [-9.859, -2.76, 22.016], [-3.782, -0.44, 22.018], [-3.782, 4.209, 22.007], [-6.822, 0.724, 22.016], [-5.942, -1.564, 23.072], [-8.982, -0.407, 23.075], [-2.905, 1.916, 23.066], [-8.981, -5.052, 23.066], [-5.945, 3.074, 23.065]]}, "structure_relaxed_in_r2scan": {"lattice_angstrom": [[-3.038, 5.808, 0.0], [-9.115, -5.808, 0.0], [3.49, 3.167, 41.27]], "species": ["Ge", "Ge", "Ge", "Ge", "Ge", "W", "W", "W", "W", "W", "Ge", "Ge", "Ge", "Ge", "Ge", "Ge", "Ge", "Ge", "Ge", "Ge", "O", "O", "O", "O", "O", "O", "O", "O", "Ga", "Ga", "Ga", "Ga", "Ga", "Ga", "Ga", "Ga", "O", "O", "O", "O", "O", "O", "O", "O", "Ga", "Ga", "Ga", "Ga", "Ga", "Ga", "Ga", "Ga", "O", "O", "O", "O", "O", "O", "O", "O", "O", "O", "O", "O", "O", "O", "O", "O", "Ga", "Ga", "Ga", "Ga", "Ga", "Ga", "Ga", "Ga", "O", "O", "O", "O", "O", "O", "O", "O", "Ga", "Ga", "Ga", "Ga", "Ga", "Ga", "Ga", "Ga", "O", "O", "O", "O", "O", "O", "O", "O", "O", "O", "O", "O", "O", "O", "O", "O", "Ga", "Ga", "Ga", "Ga", "Ga", "Ga", "Ga", "Ga", "O", "O", "O", "O", "O", "O", "O", "O", "Ga", "Ga", "Ga", "Ga", "Ga", "Ga", "Ga", "Ga", "O", "O", "O", "O", "O", "O", "O", "O", "O", "O", "O", "O", "O", "O", "O", "O", "Ga", "Ga", "Ga", "Ga", "Ga", "Ga", "Ga", "Ga", "O", "O", "O", "O", "O", "O", "O", "O", "Ga", "Ga", "Ga", "Ga", "Ga", "Ga", "Ga", "Ga", "O", "O", "O", "O", "O", "O", "O", "O", "Ge", "Ge", "Ge", "Ge", "Ge", "Ge", "Ge", "Ge", "Ge", "Ge", "W", "W", "W", "W", "W", "Ge", "Ge", "Ge", "Ge", "Ge", "Ge", "Ge", "Ge", "Ge", "Ge", "W", "W", "W", "W", "W", "Ge", "Ge", "Ge", "Ge", "Ge", "Ge", "Ge", "Ge", "Ge", "Ge", "W", "W", "W", "W", "W", "Ge", "Ge", "Ge", "Ge", "Ge"], "cartesian_positions_angstrom": [[-8.578, 2.208, -17.017], [-5.528, 1.055, -17.001], [-2.497, 4.543, -17.003], [-8.575, -2.43, -16.995], [-2.496, -0.109, -16.981], [-7.69, -0.074, -16.131], [-4.67, -1.251, -16.096], [-4.646, 3.403, -16.095], [-1.624, 2.254, -16.094], [-7.695, -4.721, -16.078], [-9.867, -1.234, -14.928], [-6.855, 2.255, -14.94], [-3.873, 0.956, -14.853], [-6.82, -2.433, -14.9], [-0.74, -0.067, -14.898], [-3.037, 2.996, -13.803], [-9.199, -3.763, -13.765], [-2.922, -1.572, -13.755], [-8.996, 0.711, -13.72], [-6.209, -0.335, -13.725], [-4.583, 1.678, -10.954], [-10.623, -1.605, -10.937], [-7.601, 1.685, -10.942], [-7.597, -1.61, -10.928], [-1.524, 1.669, -10.937], [-7.582, -4.13, -10.936], [-4.577, -1.608, -10.914], [-4.57, 4.206, -10.913], [-3.044, 2.936, -10.76], [-9.117, -2.876, -10.717], [-6.086, 2.94, -10.694], [-6.082, -2.868, -10.67], [-7.6, 0.04, -10.056], [-4.569, 0.049, -10.055], [-10.632, 0.032, -10.055], [-1.526, 0.04, -10.042], [-9.114, 0.054, -8.996], [-6.085, 0.054, -8.994], [-9.113, -5.752, -8.999], [-3.052, 0.054, -8.996], [-3.043, 2.914, -8.839], [-9.116, -2.893, -8.814], [-6.084, 2.914, -8.799], [-6.08, -2.892, -8.783], [-10.645, -2.863, -7.811], [-4.551, 2.948, -7.803], [-7.608, -2.861, -7.779], [-4.557, -2.858, -7.771], [-9.12, -0.052, -7.047], [-6.08, -0.046, -7.046], [-3.04, 5.759, -7.05], [-3.04, -0.045, -7.048], [-4.559, 4.561, -6.948], [-10.639, -1.253, -6.947], [-7.6, -1.247, -6.931], [-4.56, -1.242, -6.929], [-1.523, 1.345, -6.864], [-4.558, 1.346, -6.86], [-7.6, -4.469, -6.855], [-7.598, 1.34, -6.852], [-9.118, -5.645, -5.034], [-9.119, 0.163, -5.032], [-6.076, 0.165, -5.031], [-3.037, 0.164, -5.032], [-9.115, -3.038, -4.931], [-6.076, -3.038, -4.931], [-6.076, 2.77, -4.931], [-3.038, 2.77, -4.931], [-7.596, -4.247, -4.864], [-7.596, 1.561, -4.864], [-4.557, 1.561, -4.864], [-1.519, 1.561, -4.864], [-3.038, 4.38, -4.054], [-9.115, -1.428, -4.054], [-6.076, -1.428, -4.054], [-3.038, -1.428, -4.054], [-10.634, -1.385, -3.02], [-7.596, -1.385, -3.02], [-4.557, -1.385, -3.02], [-4.557, 4.423, -3.02], [-7.596, -4.382, -2.931], [-7.596, 1.426, -2.931], [-4.557, 1.426, -2.931], [-1.519, 1.426, -2.931], [-9.115, 1.469, -1.897], [-6.076, 1.469, -1.897], [-3.038, 1.469, -1.897], [-9.115, -4.339, -1.897], [-10.634, -1.52, -1.087], [-7.596, -1.52, -1.087], [-4.557, -1.52, -1.087], [-4.557, 4.288, -1.087], [-9.115, -2.729, -1.02], [-6.076, -2.729, -1.02], [-6.076, 3.079, -1.02], [-3.038, 3.079, -1.02], [-9.115, -0.118, -0.913], [-6.076, -0.118, -0.913], [-3.038, -0.118, -0.913], [-3.038, 5.69, -0.913], [-10.634, -1.303, 0.913], [-7.596, -1.303, 0.913], [-4.557, -1.303, 0.913], [-4.557, 4.504, 0.913], [-7.596, -4.5, 1.02], [-7.596, 1.308, 1.02], [-4.557, 1.308, 1.02], [-1.519, 1.308, 1.02], [-9.115, 0.099, 1.087], [-6.076, 0.099, 1.087], [-3.038, 0.099, 1.087], [-9.115, -5.709, 1.087], [-10.634, -2.89, 1.897], [-7.596, -2.89, 1.897], [-4.557, -2.89, 1.897], [-4.557, 2.918, 1.897], [-9.115, -2.847, 2.931], [-6.076, -2.847, 2.931], [-6.076, 2.961, 2.931], [-3.038, 2.961, 2.931], [-9.115, -0.036, 3.02], [-6.076, -0.036, 3.02], [-3.038, -0.036, 3.02], [-3.038, 5.772, 3.02], [-7.596, 0.006, 4.054], [-4.557, 0.006, 4.054], [-1.519, 0.006, 4.054], [-10.634, 0.006, 4.054], [-9.115, -2.982, 4.864], [-6.076, -2.982, 4.864], [-6.076, 2.826, 4.864], [-3.038, 2.826, 4.864], [-7.596, -4.192, 4.931], [-7.596, 1.616, 4.931], [-4.557, 1.616, 4.931], [-1.519, 1.616, 4.931], [-7.595, -1.587, 5.028], [-4.552, -1.585, 5.03], [-4.555, 4.223, 5.032], [-10.636, -1.587, 5.029], [-6.074, -2.758, 6.846], [-9.116, -2.765, 6.853], [-6.071, 3.049, 6.853], [-3.036, 3.041, 6.862], [-9.112, -0.179, 6.915], [-6.071, -0.171, 6.925], [-3.038, 5.633, 6.937], [-3.034, -0.166, 6.944], [-4.552, -1.367, 7.041], [-10.632, -1.376, 7.041], [-7.592, -1.372, 7.038], [-4.556, 4.436, 7.045], [-9.112, 1.436, 7.756], [-6.059, 1.441, 7.779], [-9.125, -4.37, 7.789], [-3.03, 1.442, 7.814], [-7.594, 1.468, 8.772], [-7.588, -4.337, 8.778], [-4.557, 1.472, 8.82], [-1.511, 1.47, 8.832], [-4.56, -1.479, 8.984], [-10.618, -1.475, 8.985], [-4.556, 4.329, 8.991], [-7.59, -1.475, 8.983], [-3.028, 4.34, 10.031], [-3.041, -1.457, 10.04], [-6.075, -1.459, 10.041], [-9.104, -1.473, 10.046], [-7.591, 1.442, 10.657], [-7.586, -4.361, 10.667], [-4.555, 1.452, 10.733], [-1.511, 1.445, 10.754], [-9.09, -5.63, 10.898], [-6.095, 2.708, 10.919], [-9.097, 0.186, 10.903], [-6.077, -3.109, 10.918], [-3.048, 0.177, 10.921], [-6.083, 0.184, 10.919], [-3.023, 2.717, 10.93], [-9.087, -3.103, 10.944], [-7.483, -1.367, 13.637], [-10.717, -0.194, 13.655], [-4.684, -2.466, 13.635], [-1.542, 1.128, 13.714], [-4.457, 2.029, 13.688], [-3.808, 4.171, 14.796], [-6.824, -3.991, 14.836], [-6.848, 0.719, 14.803], [-3.818, -0.506, 14.833], [-9.775, -2.678, 14.77], [-5.968, 3.001, 15.971], [-9.02, -5.123, 15.994], [-2.934, 1.831, 15.993], [-8.997, -0.472, 16.005], [-5.982, -1.648, 16.029], [-11.172, -1.614, 16.882], [-2.057, -0.454, 16.902], [-5.095, 0.706, 16.898], [-8.127, 1.879, 16.915], [-8.137, -2.778, 16.91], [-4.229, 3.016, 17.967], [-4.225, -1.629, 17.979], [-10.308, 0.696, 17.975], [-7.266, -0.466, 17.987], [-1.194, 1.861, 17.972], [-6.393, -2.766, 19.053], [-9.435, -1.602, 19.038], [-3.352, 0.719, 19.042], [-3.355, 5.368, 19.036], [-6.392, 1.884, 19.041], [-5.517, -0.413, 20.07], [-8.556, 0.746, 20.073], [-2.48, 3.073, 20.064], [-8.555, -3.898, 20.068], [-5.516, 4.233, 20.067], [-4.659, 1.859, 21.096], [-4.66, -2.786, 21.098], [-10.737, -0.465, 21.099], [-7.698, -1.627, 21.102], [-1.621, 0.7, 21.093], [-6.822, -3.922, 22.127], [-9.857, -2.761, 22.129], [-3.785, -0.438, 22.124], [-3.783, 4.212, 22.114], [-6.824, 0.727, 22.124], [-5.948, -1.57, 23.199], [-8.985, -0.414, 23.195], [-2.91, 1.912, 23.182], [-8.984, -5.058, 23.193], [-5.952, 3.075, 23.186]]}}], "notes_on_the_results": {"notes": ["the valence edge is the highest level on the k-mesh, without spin–orbit coupling, so the gap and the hole barrier may be a little over this method's converged values"]}, "run_times": ["structure search with the learned potential PET-MAD, 2 runs (230 atoms): 654 to 1,321 s each on 16 vCPUs (AMD EPYC, Intel Xeon).", "r²SCAN relaxation, 2 runs (230 atoms): 463 to 622 s each on 16 vCPUs (AMD EPYC).", "r²SCAN single point (230 atoms): 740 s on 60 vCPUs (AMD EPYC).", "r²SCAN single point (230 atoms): 286 s on 60 vCPUs (AMD EPYC)."]}